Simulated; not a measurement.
{"formula": "Ba3W2O9", "space_group": "R-3c", "property": "band gap under pressure", "method": {"name": "r²SCAN, from cells of slightly less and more volume with the shape and atoms relaxed, at 0 K", "program": "dft", "known_error": "In our tests of r²SCAN on nine mostly stiff crystals without moments, the gap's dE/d ln V was on average 1.0 eV from the measured one and its dE/dP 7 meV per GPa, though a soft crystal's error per GPa can be many times that."}, "notes": ["The slopes leave out spin–orbit coupling, which can change them.", "The remaining notes are on the crystal's structure and ground state.", "In a wide-gap oxide of Ti, V, Nb, Ta, Mo or W, the gap in r²SCAN is typically 0 to 15% below the measured edge of absorption, by our tests."], "caution": "Some of these results are doubtful; see the notes after them.", "values": {"gap_slope_with_pressure_meV_per_GPa": 2.0, "gap_slope_with_log_volume_eV": -0.15, "least_direct_gap_slope_with_log_volume_eV": -0.03, "hydrostatic_bulk_modulus_GPa": 76.1}, "structure": {"cell": {"a": 10.159, "c": 13.996}, "sites": [["Ba", "18e", 0.3291, 0, 0.25], ["W", "12c", 0, 0, 0.145], ["O", "18e", 0.8549, 0, 0.25], ["O", "36f", -0.0014, 0.1604, 0.0896]], "relaxed_in": "r²SCAN", "starting_structure": "a measured one from the Crystallography Open Database"}, "ground_state": {"method": "r²SCAN", "program": "dft", "energy_above_hull_meV_per_atom": 0, "band_gap_eV": 3.93, "band_gap_with_spin_orbit_eV": 3.88, "magnetic_order": "none"}, "notes_on_the_results": {"notes": ["With 2% less and more volume (steps of 0.02 in ln V), and the shape and atoms relaxed, the pressure changes by +1.63 and −1.42 GPa, which is a bulk modulus of 76.1 GPa. Each 1% of volume changes a by 0.27% and c by 0.46%.", "The r²SCAN gap changes by +3 meV when squeezed and by −3 meV when stretched, so dE/d ln V is −0.15 eV and dE/dP is 2.0 meV per GPa.", "The least direct gap changes by 0 meV when squeezed and by −2 meV when stretched, so its dE/d ln V is −0.03 eV and its dE/dP is 0.3 meV per GPa. The two sides differ, so that slope is rough.", "A slope of under 1 eV in the volume is within the method's error, so even its sign is unsure."]}, "run_times": {"this_property": ["r²SCAN relaxation in a fixed cell, 5 runs (28 atoms, 108 k-points): from 10 s (1 step) to 40 s (4 steps) on 16 vCPUs, summing to 2.5 min.", "r²SCAN single point with band energies, 3 runs (28 atoms, 3×3×3 k-mesh, bands at 27 k-points): 12 to 17 s each on 16 vCPUs (AMD EPYC), summing to 42 s.", "Together these used 51 vCPU-minutes."]}}